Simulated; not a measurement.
{"formula": "Zr2Cd", "space_group": "I4/mmm", "property": "phonon spectrum", "method": {"name": "harmonic phonons by finite displacements in r²SCAN", "program": "The DFT code for the forces and phonopy 4.13 for the interpolation, with our own scripts for the force constants and sums", "known_error": "In our tests on crystals that r²SCAN makes metals without moments, the entropy at 298 K was typically 2% from the measured one and at worst 13% too low (13 crystals), the highest optical frequency at Γ, without any longitudinal shift, typically 4% and at worst 14% (14), and the zone's boundary wasn't tested."}, "notes": ["The force constants are from frozen waves at 13 distinct wavevectors, on a superlattice that is at least 12 Å across.", "The electrons are smeared by 0.15 eV, which weakens any anomaly that comes from the Fermi surface.", "The sums over the modes are given whether or not the crystal survives to each temperature, and leave out anharmonicity, thermal expansion and the electrons' part.", "The k-points can move a metal's low modes far: in our tests a denser mesh raised one by half in one metal, and made a large imaginary one real in another.", "An instability that the Fermi surface causes between the calculated wavevectors could be missed, as could a weak one to a uniform strain.", "The Debye temperature is that of a Debye spectrum with the same mean frequency, and can lie far from the usual one, which rests on the sound waves.", "Wavevectors q are in the reciprocal axes of the conventional cell."], "caution": "Some of these results are doubtful; see the notes after them.", "structure": {"cell": {"a": 3.091, "c": 13.974}, "sites": [["Zr", "4e", 0, 0, 0.3313], ["Cd", "2a", 0, 0, 0]], "relaxed_in": "r²SCAN", "starting_structure": "a calculated one from the Materials Project"}, "values": {"has_imaginary_modes": false, "highest_frequency_cm-1": 214, "optical_frequencies_at_gamma_cm-1": [99, 99, 132, 132, 144, 173], "frequencies_at_zone_boundary_cm-1": {"q = (0, 0, 1)": [62, 62, 67, 67, 81, 103, 134, 134, 184], "q = (1/2, 0, 1/2)": [81, 92, 92, 97, 106, 138, 148, 162, 173], "q = (1/2, 1/2, 0)": [114, 114, 114, 140, 150, 193, 193, 212, 214]}, "dispersion_cm-1": {"(ζ, 0, 0)": {"ζ = 0": [0, 0, 0, 99, 99, 132, 132, 144, 173], "ζ = 1/4*": [42, 69, 91, 100, 115, 116, 126, 161, 174], "ζ = 1/2": [81, 91, 93, 99, 106, 136, 150, 163, 169], "ζ = 3/4*": [29, 69, 75, 89, 114, 120, 143, 149, 182], "ζ = 1": [62, 62, 67, 67, 81, 103, 134, 134, 184]}, "(ζ, ζ, 0)": {"ζ = 0": [0, 0, 0, 99, 99, 132, 132, 144, 173], "ζ = 1/8*": [49, 50, 69, 102, 106, 108, 142, 153, 173], "ζ = 1/4": [86, 87, 90, 107, 137, 147, 151, 162, 166], "ζ = 3/8*": [103, 106, 110, 140, 148, 167, 176, 198, 199], "ζ = 1/2": [114, 114, 114, 140, 150, 193, 193, 212, 214]}, "(0, 0, ζ)": {"ζ = 0": [0, 0, 0, 99, 99, 132, 132, 144, 173], "ζ = 1/4*": [17, 17, 22, 97, 97, 132, 132, 139, 174], "ζ = 1/2": [33, 33, 46, 89, 89, 127, 133, 133, 177], "ζ = 3/4*": [49, 49, 68, 78, 78, 113, 134, 134, 182], "ζ = 1": [62, 62, 67, 67, 81, 103, 134, 134, 184]}}, "density_of_states": {"bin_width_cm-1": 20, "percent_of_modes": [1, 2, 3, 6, 17, 20, 12, 17, 13, 7, 2]}, "mean_frequency_cm-1": 126, "mean_frequency_by_element_cm-1": {"Zr": 139, "Cd": 99}, "debye_temperature_of_the_mean_frequency_K": 241, "widest_gap_cm-1": 0, "zero_point_energy_meV_per_atom": 23.4, "vibrational_free_energy_meV_per_atom": {"50 K": 23, "100 K": 17, "200 K": -7, "298 K": -42, "600 K": -196, "1000 K": -459}, "vibrational_entropy_J_per_K_mol_atoms": {"50 K": 4.9, "100 K": 15.2, "200 K": 30.0, "298 K": 39.5, "600 K": 56.6, "1000 K": 69.3}, "isochoric_heat_capacity_J_per_K_mol_atoms": {"50 K": 10.0, "100 K": 18.9, "200 K": 23.2, "298 K": 24.1, "600 K": 24.7, "1000 K": 24.9}, "isochoric_specific_heat_at_298_K_J_per_g_K": 0.245, "mean_on_site_force_constant_N_per_m": {"Zr": 112, "Cd": 70}, "rms_displacement_along_one_axis_at_298_K_Å": null, "rms_displacement_along_one_axis_at_0_K_Å": null, "rms_displacement_by_axis_at_298_K_Å": null}, "ground_state": {"method": "r²SCAN", "program": "dft", "energy_above_hull_meV_per_atom": 0, "magnetic_order": "none"}, "notes_on_the_results": {"notes": ["No mode is imaginary at the wavevectors that were calculated. Between them the interpolation dips to 7i cm⁻¹ in a few modes, which is probably its own error. Calculated directly at q = (1/8, 1/8, 1), where it gave 6i, the lowest mode is 31 cm⁻¹.", "The zone's boundary is listed only where a wave doubles the cell. The softest mode there has 84% of its kinetic energy on Cd and 16% on Zr, and moves the atoms mostly perpendicular to c. Cd moves furthest.", "The spectrum has no gap wider than 6 cm⁻¹.", "The displacements are unsettled and may be far off, and the sums at 50 to 200 K are less sure than the rest, since they rest on the longest waves, which the interpolation makes too soft.", "The dispersion's lines are in the reciprocal axes of the conventional cell, and run from Γ up to the wave that doubles the primitive cell. A point with * is interpolated, which is least sure for the lowest branches, and can make a real mode imaginary. Here the interpolation may well make the lowest modes too soft."]}, "run_times": {"this_property": ["r²SCAN single point, 2 runs (3 atoms): 18 s (4,096 k-points) and 24 s (2,592 k-points) on 4 vCPUs (Intel Xeon).", "r²SCAN single point, 37 runs: from 31 s (3 atoms, 4,096 k-points) to 4.3 min (24 atoms, 324 k-points) on 16 vCPUs, summing to 80 min.", "phonopy, phonon spectrum and thermal properties from given force constants (3 atoms): 1 s on 4 vCPUs (Intel Xeon).", "phonopy, phonon density of states from given force constants (3 atoms): 2 s on 4 vCPUs (Intel Xeon).", "phonopy, phonon dispersion from given force constants (3 atoms): 1 s on 4 vCPUs (Intel Xeon).", "Together these used 21 vCPU-hours."]}}